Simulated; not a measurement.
{"formula": "Mg4Zr", "space_group": "I4/mmm", "property": "electric field gradients and quadrupole couplings", "method": {"name": "r²SCAN", "program": "dft", "known_error": "In our tests on 74 crystals, 83 quadrupole couplings of various elements lay typically 10% from the measured ones, and within 25% four times in five, though small ones can be far off."}, "notes": ["The gradients are for atoms at rest. Vzz is the tensor's principal value of largest size. A coupling is the size of eQVzz/h, for the isotope's tabulated quadrupole moment Q (Stone, IAEA, INDC(NDS)-0833, 2021). A site's number counts its element's sites in the structure's order."], "caution": "Some of these results are doubtful; see the notes after them.", "structure": {"cell": {"a": 3.198, "c": 21.797}, "sites": [["Mg", "4e", 0, 0, 0.2008], ["Mg", "4e", 0, 0, 0.3987], ["Zr", "2a", 0, 0, 0]], "relaxed_in": "r²SCAN", "starting_structure": "a calculated one from the Alexandria database"}, "values": {"sites": {"Mg1": {"Vzz_1e21_V_per_m2": 0.18, "asymmetry": 0.0, "Vzz_axis": "along c", "isotope": "25Mg", "quadrupole_coupling_size_MHz": 0.846, "highest_NQR_line_MHz": 0.254}, "Mg2": {"Vzz_1e21_V_per_m2": -0.14, "asymmetry": 0.0, "Vzz_axis": "along c", "isotope": "25Mg", "quadrupole_coupling_size_MHz": 0.678, "highest_NQR_line_MHz": 0.203}, "Zr": {"Vzz_1e21_V_per_m2": 4.99, "asymmetry": 0.0, "isotope": "91Zr", "quadrupole_coupling_size_MHz": 21.2, "highest_NQR_line_MHz": 6.37}}}, "ground_state": {"method": "r²SCAN", "program": "dft", "energy_above_hull_meV_per_atom": 16, "magnetic_order": "none"}, "notes_on_the_results": {"notes": ["At Zr, a coarser mesh of k-points may change the gradient by up to a quarter, or by 0.04 × 10²¹ V/m² where it is small."]}, "run_times": {"this_property": ["r²SCAN single point with electric field gradients (5 atoms, 3,888 k-points): 8 s on 16 vCPUs (AMD EPYC).", "r²SCAN single point with electric field gradients (5 atoms, 1,600 k-points): 9 s on 4 vCPUs (AMD EPYC).", "Together these used 2.7 vCPU-minutes."]}}